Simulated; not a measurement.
{"formula": "RuAs3O9", "space_group": "P-1", "property": "band gap", "method": {"name": "HSE06, without phonons or spin–orbit coupling", "program": "dft", "known_error": "In our one test on a magnet of a 4d or 5d metal HSE06's gap was about 2 eV wider than the measured one, and in 44 magnetic insulators of 3d metals it missed by 0.7 eV on average."}, "notes": ["The least direct gap is taken within one spin.", "An atomic sphere holds only a third to three quarters of a 4d or 5d ion's spin.", "Coordinates of k are in the reciprocal axes of the conventional cell.", "The remaining notes are on the crystal's structure and ground state.", "r²SCAN can choose the wrong magnetic order, or give one to a crystal that really has none."], "caution": "The crystal's structure or ground state is in some doubt; see the notes after the results.", "values": {"band_gap_eV": 2.48, "gap_type": "indirect", "valence_top_at": "zone-boundary point k = (0.5, −0.5, 0.5)", "conduction_bottom_at": "Γ", "least_direct_gap_eV": 2.61, "least_direct_gap_at": "zone-boundary point k = (0.5, 0, 0)", "sizes_of_the_largest_moments_within_atomic_spheres_μB": {"Ru": 0.65}}, "structure": {"cell": {"a": 5.264, "b": 7.535, "c": 10.504, "alpha": 97.38, "beta": 92.92, "gamma": 92.53}, "sites": [["Ru", "1a", 0, 0, 0], ["Ru", "1g", 0, 0.5, 0.5], ["As", "2i", 0.2295, 0.3102, 0.2285], ["As", "2i", 0.4657, 0.039, 0.8212], ["As", "2i", 0.4931, 0.3403, 0.6361], ["O", "2i", 0.0727, 0.2544, 0.0871], ["O", "2i", 0.0679, 0.3006, 0.3595], ["O", "2i", 0.1569, 0.0669, 0.841], ["O", "2i", 0.1786, 0.3648, 0.6281], ["O", "2i", 0.3286, 0.8834, 0.058], ["O", "2i", 0.3384, 0.6486, 0.4917], ["O", "2i", 0.3695, 0.5238, 0.2259], ["O", "2i", 0.4603, 0.8702, 0.3185], ["O", "2i", 0.5005, 0.1851, 0.2379]], "relaxed_in": "r²SCAN", "starting_structure": "a guess, made by putting other elements into another crystal's structure, and relaxing or resizing it with learned potentials"}, "ground_state": {"method": "r²SCAN", "program": "dft", "energy_above_hull_meV_per_atom": 67, "band_gap_eV": 0.84, "magnetic_order": "ferrimagnetic"}, "notes_on_the_results": {"notes": ["Both edges belong to the spin of the positive moments.", "The remaining notes are on the crystal's structure and ground state.", "Its opposed Ru moments are equal, as in an antiferromagnet, and it counts as ferrimagnetic only because no symmetry relates their sites.", "The ground state leaves out spin–orbit coupling, which is strong on Ru, and can change or remove the moments, and with them the order and any gap."]}, "run_times": {"this_property": ["HSE06 single point with band energies (26 atoms, 20 k-points, bands at 7 k-points, spin-polarised): 91 s on 16 vCPUs (AMD EPYC)."]}}